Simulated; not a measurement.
{"formula": "Au2InSbSe4", "space_group": "P1", "property": "effective masses", "method": {"name": "r²SCAN+rVV10 without spin–orbit coupling or phonons, as the bare bands' conductivity masses, averaged over each edge's carriers at 300 K", "program": "The DFT code and BoltzTraP2 26.3.1", "known_error": "In our tests against HSE06 with spin–orbit coupling, r²SCAN's mean masses were 8% off for the electrons of 12 semiconductors and 13% off for the holes of nine, which were mostly too light."}, "notes": ["A carrier's mass is the harmonic mean over directions.", "The distance to the next band is the least at one k-point, among the states within 0.1 eV of the edge.", "Spin–orbit coupling on its heavy atoms can change the masses markedly.", "Coordinates of k are in the reciprocal axes of the conventional cell.", "The remaining notes are on the crystal's structure and ground state.", "Without spin–orbit coupling, a narrow gap in r²SCAN+rVV10 of a compound of Sb, Te, Hg or Tl can be too wide as well as too narrow."], "structure": {"cell": {"a": 5.567, "b": 6.774, "c": 6.872, "alpha": 109.42, "beta": 88.88, "gamma": 111.81}, "sites": [["Au", "1a", 0, 0, 0], ["Au", "1a", 0.0293, 0.4989, 0.5453], ["In", "1a", 0.7557, 0.4682, 0.0128], ["Sb", "1a", 0.5491, 0.9504, 0.2831], ["Se", "1a", 0.0586, 0.7584, 0.3662], ["Se", "1a", 0.4037, 0.2603, 0.2258], ["Se", "1a", 0.5537, 0.7077, 0.8815], ["Se", "1a", 0.9128, 0.2233, 0.7209]], "relaxed_in": "r²SCAN+rVV10", "starting_structure": "a calculated one from the Alexandria database"}, "values": {"electron_mass_mₑ": 0.42, "electron_masses_by_direction_mₑ": {"at 21° from [10−1]": 0.27, "at 16° from [101]": 0.4, "at 20° from the normal to the ac plane": 1.1}, "electron_density_of_states_mass_mₑ": 0.48, "effective_density_of_conduction_states_at_300_K_per_cm3": 8.3e+18, "conduction_bottom_at": "Γ", "distance_to_the_next_conduction_band_eV": 0.63, "hole_mass_mₑ": 0.81, "hole_masses_by_direction_mₑ": {"at 19° from [01−1]": 0.49, "at 16° from the normal to the bc plane": 0.97, "at 17° from [1−1−1]": 1.6}, "hole_density_of_states_mass_mₑ": 1.4, "effective_density_of_valence_states_at_300_K_per_cm3": 4e+19, "valence_top_at": "near k = (0.43, −0.29, 0.17)", "distance_to_the_next_valence_band_eV": 0.59}, "ground_state": {"method": "r²SCAN+rVV10", "program": "dft", "energy_above_hull_meV_per_atom": 125, "magnetic_order": "none"}, "run_times": {"this_property": ["r²SCAN+rVV10 single point with band energies, 6 runs (8 atoms, 120 k-points): from 10 s (bands at 1 k-point) to 22 s (bands at 296 k-points) on 16 vCPUs (AMD EPYC), summing to 1.8 min.", "BoltzTraP2, band interpolation and Boltzmann transport (8 atoms, 2 bands, 634 irreducible k-points): 9 s on 4 vCPUs (AMD EPYC).", "Together these used 29 vCPU-minutes."]}}